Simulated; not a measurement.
{"formula": "AgBi2Se3Cl", "space_group": "P2_1/m", "property": "point defect", "of": {"defect": "Cl vacancy"}, "method": {"name": "r²SCAN+rVV10 supercell at one k-point, searched from several starting structures in PBEsol, corrected for its size, and set against HSE06's band edges", "program": "VASP 6.6.1, with our DFT code for the band edges and the permittivity, and pydefect 0.10.1 for the correction", "known_error": "Seven anion vacancies' levels were 0.6 eV from measured ones on average; formation energies were 0.5 eV off for Schottky and Frenkel pairs, nearly all in halides, and a like calculation of neutral oxygen vacancies was 0.8 eV off."}, "notes": ["Charges from +1 to −1 were calculated, in a supercell of 56 atoms whose images lie 11.5 Å apart. There, at one mean-value k-point, away from Γ, VASP relaxed six defect structures with PBEsol, and then, with r²SCAN+rVV10, the best at each charge that the defect held. A relaxation stops, often at its first step in the second functional, once it is predicted to gain under 4 meV more in the first or 8 meV in the second, and that gain is counted. One that runs out of steps may have up to 50 meV left. The size correction (after Kumagai and Oba) uses a static permittivity of 21 to 115 by axis.", "Cl₂ is taken as no richer than at 1000 K and 1 bar, and all else is at 0 K.", "The remaining notes are on the crystal's structure and ground state.", "r²SCAN+rVV10 puts Cu's and Ag's filled d levels too high, so such a compound's gap is typically 0.6 to 1.1 eV too narrow, and can close.", "With spin–orbit coupling a gap in r²SCAN+rVV10 is usually too narrow, so it needn't be nearer the real one than the gap without."], "values": {"host_band_gap_eV": 1.1, "stable_charges": [1, 0], "transition_levels": [{"charges": "+1/0", "above_valence_band_eV": 1.1, "below_conduction_band_eV": 0.0, "kind": "shallow donor"}], "formation_energy_with_fermi_level_at_valence_band_top_eV": {"+1": 0.11, "0": 1.21, "-1": 2.32}, "formation_energy_with_fermi_level_in_mid_gap_eV": 0.66, "growth_for_these_energies": {"favours_the_defect": "most", "chemical_potentials_from_elements_at_0_K_eV": {"Cl": -1.61}, "in_equilibrium_with": ["elemental Ag", "solid Bi₂Se₃ from the Materials Project"]}, "opposite_growth": {"chemical_potentials_from_elements_at_0_K_eV": {"Cl": -1.32}, "in_equilibrium_with": ["solid BiSeCl from the Materials Project", "solid AgSe₂ (structure by analogy)", "solid Ag₂Se from the Materials Project"], "adds_to_formation_energy_eV": 0.29}}, "structure": {"cell": {"a": 8.025, "b": 4.105, "c": 11.145, "beta": 104.13}, "sites": [["Ag", "2e", 0.0488, 0.25, 0.4136], ["Bi", "2e", 0.1912, 0.25, 0.9329], ["Bi", "2e", 0.5334, 0.25, 0.3425], ["Se", "2e", 0.0458, 0.25, 0.151], ["Se", "2e", 0.2024, 0.25, 0.6649], ["Se", "2e", 0.69, 0.25, 0.5884], ["Cl", "2e", 0.5948, 0.25, 0.9021]], "relaxed_in": "r²SCAN+rVV10", "starting_structure": "a measured one from the Crystallography Open Database"}, "ground_state": {"method": "r²SCAN+rVV10", "program": "our DFT code", "energy_above_hull_meV_per_atom": 0, "magnetic_order": "none"}, "notes_on_the_results": {"notes": ["Aligned by the mean electrostatic potential, HSE06's valence-band top lies 0.28 eV below r²SCAN+rVV10's, and its conduction-band bottom 0.13 eV above r²SCAN+rVV10's, whose gap is 0.69 eV with the supercell's settings. These values leave out spin–orbit coupling, which narrows the ground state's gap by 0.23 eV. Unless it is said below, a deep level stays put while those edges move, so its depth changes by that edge's shift.", "The level (+1/0) is shallow: no deeper state of its electron was found by a search that began in PBEsol, and a hydrogen-like model with a calculated band mass of 0.29 free-electron masses binds it by under 0.01 eV. No negative state was found to be stable in the gap (though −1 misses by only 0.01 eV).", "At a charge of +1, its 5 nearest Bi (at first 3.00 to 3.37 Å away) move about 0.1 Å outwards, its nearest Se (at first 3.58 Å away) moves about 0.1 Å inwards, and its 2 nearest Cl (at first 3.59 Å away) move about 0.15 Å inwards.", "At a charge of −1 it or the atoms near it can rearrange, but the best such structure that was found misses being stable by 0.01 eV where it comes nearest: its 5 nearest Bi (at first 3.00 to 3.37 Å away) move by up to 0.1 Å outwards and 0.4 Å inwards, its nearest Se (at first 3.58 Å away) moves about 0.1 Å inwards, and its 2 nearest Cl (at first 3.59 Å away) move about 0.15 Å inwards."]}, "run_times": {"this_property": ["Our DFT code, r²SCAN single point (14 atoms, 30 k-points): 15 s on 4 vCPUs (AMD EPYC).", "Our DFT code, r²SCAN single point (14 atoms, 120 k-points): 10 s on 16 vCPUs (AMD EPYC).", "Our DFT code, r²SCAN single point with band energies, 2 runs (14 atoms, 70 k-points): 16 s (bands at 79 k-points) and 20 s (bands at 134 k-points) on 16 vCPUs (AMD EPYC).", "Our DFT code, r²SCAN single point with band energies, 3 runs (14 atoms, 70 k-points): from 20 s (bands at 5 k-points) to 22 s (bands at 10 k-points) on 4 vCPUs (AMD EPYC), summing to 63 s.", "Our DFT code, HSE06 single point with band energies (14 atoms, 48 k-points, bands at 6 k-points): 5.1 min on 16 vCPUs (AMD EPYC).", "Our DFT code, HSE06 single point (14 atoms, 48 k-points): 3.6 min on 16 vCPUs (AMD EPYC).", "Our DFT code, r²SCAN single point with band energies (14 atoms, 70 k-points, bands at 4 k-points): 19 s on 4 vCPUs (AMD EPYC).", "Our DFT code, r²SCAN DFPT Γ-point phonons, permittivity and Born charges with their ground state (14 atoms, 70 k-points, 270-point k-mesh for the density and further k-points of its own for the field's response): 5.3 min on 16 vCPUs (AMD EPYC).", "Our DFT code, r²SCAN DFPT Γ-point phonons with their ground state (14 atoms, 240 k-points): 2.6 min on 16 vCPUs (AMD EPYC).", "pydefect, finite-size charge corrections, 9 runs: 2 s each on 4 vCPUs (Intel Xeon), summing to 18 s.", "Its runs, timed or not, include those on the perfect crystal, and any on an element, but not those behind its hull of competing phases."]}}